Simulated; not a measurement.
{"formula": "CsSnAs", "space_group": "C2/m", "property": "electric field gradients and quadrupole couplings", "method": {"name": "r²SCAN+rVV10", "program": "dft", "known_error": "In our tests on 74 crystals, 83 quadrupole couplings of various elements lay typically 10% from the measured ones, and within 25% four times in five, though small ones can be far off."}, "notes": ["The gradients are for atoms at rest. Vzz is the tensor's principal value of largest size. A coupling is the size of eQVzz/h, for the isotope's tabulated quadrupole moment Q (Stone, IAEA, INDC(NDS)-0833, 2021).", "Spin–orbit coupling is left out, which can move the gradients at and beside Sn. In our tests it moved some heavy elements' by next to nothing, and Bi's in Bi₂Se₃ by over half."], "caution": "Some of these results are doubtful; see the notes after them.", "structure": {"cell": {"a": 12.729, "b": 4.106, "c": 9.792, "beta": 127.4}, "sites": [["Cs", "4i", 0.0739, 0, 0.381], ["Sn", "4i", 0.3691, 0, 0.9831], ["As", "4i", 0.2784, 0, 0.2209]], "relaxed_in": "r²SCAN+rVV10", "starting_structure": "a calculated one from the Alexandria database"}, "values": {"sites": {"Cs": {"Vzz_1e21_V_per_m2": -6.0, "asymmetry": 0.52, "isotope": "133Cs", "quadrupole_coupling_size_MHz": 0.497, "highest_NQR_line_MHz": 0.104}, "Sn": {"Vzz_1e21_V_per_m2": 19.5, "asymmetry": 0.74}, "As": {"Vzz_1e21_V_per_m2": -8.36, "asymmetry": 0.83, "Vzz_axis": "along a", "isotope": "75As", "quadrupole_coupling_size_MHz": 62.8, "highest_NQR_line_MHz": 34.8}}}, "ground_state": {"method": "r²SCAN+rVV10", "program": "dft", "energy_above_hull_meV_per_atom": 32, "magnetic_order": "none"}, "notes_on_the_results": {"notes": ["By Löwdin's projections, As's p orbital along the axis of Vzz holds 1.34 electrons, and the two across it 1.18 each on average. These counts move charge from anions to cations, so they compare only between sites with like neighbours, and to about 0.03 electron. In our tests an imbalance of under 0.2 electron followed the gradient poorly.", "Where the asymmetry is near 1, Vzz's sign and axis say little.", "The remaining notes are on the crystal's structure and ground state.", "Started from a learned potential's guess instead, DFT relaxes the crystal into another form, with space group C2/m and 35.72 Å³ per atom, which is 35 meV per atom lower.", "The crystal lies 32 meV per atom above another structure of this formula, one built by analogy with a form of CsBaAs, in space group Pnma.", "In r²SCAN+rVV10, a gap as narrow as this crystal's is often half the real one, or less."]}, "run_times": {"this_property": ["r²SCAN+rVV10 single point with electric field gradients (6 atoms, 200 k-points): 25 s on 4 vCPUs (Intel Xeon).", "r²SCAN+rVV10 single point (6 atoms, 200 k-points): 23 s on 4 vCPUs (Intel Xeon).", "Together these used 3.2 vCPU-minutes."]}}